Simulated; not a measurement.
{"formula": "FrBr4", "space_group": "P2_1/c", "property": "electric field gradients and quadrupole couplings", "method": {"name": "r²SCAN+rVV10", "program": "dft", "known_error": "In our tests on 74 crystals, 83 quadrupole couplings of various elements lay typically 10% from the measured ones, and within 25% four times in five, though small ones can be far off."}, "notes": ["The gradients are for atoms at rest. Vzz is the tensor's principal value of largest size. A coupling is the size of eQVzz/h, for the isotope's tabulated quadrupole moment Q (Stone, IAEA, INDC(NDS)-0833, 2021). A site's number counts its element's sites in the structure's order.", "We haven't compared a gradient at Fr with measurement, so the known error doesn't cover it.", "The values leave out spin–orbit coupling.", "The remaining notes are on the crystal's structure and ground state.", "Nearly all the compounds of Fr from which the hull is built are copies of like elements' compounds, so a missing competing phase is likelier than usual.", "The gap of a halide in r²SCAN+rVV10 is typically 25 to 35% too narrow, by our tests.", "With spin–orbit coupling a gap in r²SCAN+rVV10 is usually too narrow, so it needn't be nearer the real one than the gap without."], "caution": "Some of these results are doubtful; see the notes after them.", "values": {"sites": {"Fr": {"Vzz_1e21_V_per_m2": 4.85, "asymmetry": 0.96}, "Br1": {"Vzz_1e21_V_per_m2": 91.3, "asymmetry": 0.04, "Vzz_axis": "towards a neighbouring Br", "isotope": "79Br", "quadrupole_coupling_size_MHz": 681, "highest_NQR_line_MHz": 341}, "Br2": {"Vzz_1e21_V_per_m2": 33.4, "asymmetry": 0.74, "Vzz_axis": "towards a neighbouring Br", "isotope": "79Br", "quadrupole_coupling_size_MHz": 249, "highest_NQR_line_MHz": 136}, "Br3": {"Vzz_1e21_V_per_m2": 109, "asymmetry": 0.01, "Vzz_axis": "towards a neighbouring Br", "isotope": "79Br", "quadrupole_coupling_size_MHz": 814, "highest_NQR_line_MHz": 407}, "Br4": {"Vzz_1e21_V_per_m2": 64.0, "asymmetry": 0.05, "Vzz_axis": "towards a neighbouring Br", "isotope": "79Br", "quadrupole_coupling_size_MHz": 478, "highest_NQR_line_MHz": 239}}}, "structure": {"cell": {"a": 9.388, "b": 8.094, "c": 10.812, "beta": 114.5}, "sites": [["Fr", "4e", 0.22, 0.1372, 0.31], ["Br", "4e", 0.0525, 0.6366, 0.9983], ["Br", "4e", 0.1804, 0.5362, 0.4661], ["Br", "4e", 0.3759, 0.7032, 0.394], ["Br", "4e", 0.4539, 0.1191, 0.678]], "relaxed_in": "r²SCAN+rVV10", "starting_structure": "a guess, made by putting other elements into another crystal's structure, with its cell estimated from like compounds, by learned potentials and a fit to DFT's volumes"}, "ground_state": {"method": "r²SCAN+rVV10", "program": "dft", "energy_above_hull_meV_per_atom": 0, "magnetic_order": "none"}, "notes_on_the_results": {"notes": ["By Löwdin's projections, Br1's p orbital along the axis of Vzz holds 1.18 electrons, and the two across it 1.97 each on average; Br3's p orbital along the axis of Vzz holds 1.07 electrons, and the two across it 1.98 each on average; Br4's p orbital along the axis of Vzz holds 1.37 electrons, and the two across it 1.97 each on average. These counts move charge from anions to cations, so they compare only between sites with like neighbours, and to about 0.03 electron. In our tests such counts followed large changes of a gradient, but not always those of about 10%.", "Where the asymmetry is near 1, Vzz's sign and axis say little."]}, "run_times": {"this_property": ["r²SCAN+rVV10 single point with electric field gradients (20 atoms, 60 k-points): 29 s on 16 vCPUs (Intel Xeon).", "r²SCAN+rVV10 single point (20 atoms, 60 k-points): 37 s on 16 vCPUs (Intel Xeon).", "Together these used 18 vCPU-minutes."]}}